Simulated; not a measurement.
{"formula": "U3ScSb5", "space_group": "P6_3/mcm", "property": "magnetic ground state among collinear orders", "method": {"name": "r²SCAN+rVV10", "program": "dft", "known_error": "On compounds of Ce, Yb and the actinides in our tests, it told rightly whether a magnet has a net moment or is an antiferromagnet in 29 of 41, and gave moments to 30 of 43 that have no magnetic order. Its competing phases and elements may have used any of our builds. Put on one zero, their energies agreed within 0.13 meV per atom in nine of ten, but about one magnetic run in fifty ended in another state."}, "notes": ["The moments are spins alone, and a site's is that within a sphere whose radius is about 0.4 of its atom's shortest bond.", "A label such as Sb1 counts that element's sites, in the structure's order.", "The values with spin–orbit coupling rest on a further run, with no atom moved and the spins started along c. All the others leave it out. A small change in an actinide's spin doesn't show that the coupling matters little.", "The polarisation is averaged over about 0.1 eV.", "A partly filled 5f shell has several states in r²SCAN, and a calculation can end in one that is up to 0.1 eV per atom above the lowest, with another gap and another ranking of the magnetic orders. In our tests, r²SCAN's volumes for metals with moments on uranium ran from 4% too small to 7% too large.", "The moments on uranium are the spins alone, without the orbital moment, which opposes the spin and is usually as large or larger. The real moments on uranium, and their order, may be quite different, and in many such metals they vanish.", "DFT can miss strong correlation in the 5f bands of uranium, so the real states at the Fermi level may be quite different.", "r²SCAN+rVV10 can give a metal moments that are too large, or that the real one lacks, and can choose the wrong order."], "caution": "Some of these results are doubtful; see the notes after them.", "values": {"magnetic_order": "ferromagnetic", "kind_of_order_is_decided_in_this_method": false, "net_moment_μB_per_formula_unit": 7.61, "magnetisation_T": 0.38, "site_moments_μB": {"U": 2.49, "Sc": -0.08, "Sb1": -0.11, "Sb2": -0.09}, "spin_polarisation_at_fermi_level_percent": 54, "with_spin_orbit": {"sizes_of_spin_moments_μB": {"U": 2.31}, "net_spin_moment_μB_per_formula_unit": 7.01}, "without_it_on_the_same_k_points": {"sizes_of_spin_moments_μB": {"U": 2.49}, "net_spin_moment_μB_per_formula_unit": 7.56}, "list_of_orders": [{"order": "parallel spins", "energy_meV_per_magnetic_atom": 0}, {"order": "spins opposed in none of the U–U pairs at 3.77 Å, 1/3 at 4.76 Å and 1/3 at 6.23 Å", "energy_meV_per_magnetic_atom": 0.9}, {"order": "spins opposed in none of the U–U pairs at 3.77 Å, 2/3 at 4.76 Å and 1/3 at 6.23 Å", "energy_meV_per_magnetic_atom": 1.0}, {"order": "spins opposed in none of the U–U pairs at 3.77 Å, 2/3 at 4.76 Å and 1/6 at 6.23 Å", "energy_meV_per_magnetic_atom": 11.3}, {"order": "spins opposed in all of the U–U pairs at 3.77 Å, 1/3 at 4.76 Å and 1/3 at 6.23 Å", "energy_meV_per_magnetic_atom": 92}]}, "structure": {"cell": {"a": 9.294, "c": 6.244}, "sites": [["U", "6g", 0.3865, 0, 0.25], ["Sc", "2b", 0, 0, 0], ["Sb", "4d", "1/3", "2/3", 0], ["Sb", "6g", 0.7334, 0, 0.25]], "relaxed_in": "r²SCAN+rVV10", "starting_structure": "a measured one from the Crystallography Open Database"}, "ground_state": {"method": "r²SCAN+rVV10", "program": "dft", "energy_above_hull_meV_per_atom": 0}, "notes_on_the_results": {"notes": ["By their coarse meshes of k-points, the list's energies can be several meV off.", "The magnetic order is undecided, since the lowest states are too close to rank with confidence. One of them has a net moment of 2.5 μB per formula unit, and the values are for another.", "This is the lowest state found from 14 collinear starts. The list's distances and energies, per U, are from rougher runs with fewer k-points, on the structure relaxed from parallel spins. With the two compared states relaxed and with the full k-points, the best other state (spins opposed in none of the pairs at 3.77 Å, 2/3 at 4.76 Å and 1/3 at 6.23 Å) lies within 0.1 meV per U of it. The list leaves out further states, from +29 up."]}}